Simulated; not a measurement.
{"material": "amorphous Al₆₇P₂₅Si₈ oxide", "family": "silicate glasses and oxynitrides", "design": {"base": "Al", "second": "P", "second_percent": 25, "third": "Si", "third_percent": 8, "fourth": null, "fourth_percent": 0, "nitrogen": 0}, "nominal_atomic_percent": {"Al": 24.01, "O": 64.16, "P": 8.96, "Si": 2.87}, "method": "The learned potential PET-MAD-S 1.6 cooled 6 melts of about 101 atoms (starting temperature 3400 to 4200 K) at 76 to 91 K/ps, with its pressure corrected to DFT's, to 45% of their starting temperature, and then to 300 K in a few ps. r²SCAN+rVV10 then relaxed each glass's atoms and volume at 0 K. Springs kept the hot anions from pairing. So fast a quench leaves more disorder than a real glass has, and the composition may really crystallise or unmix. VASP then calculated the cells in r²SCAN+rVV10 at one k-point, without spin. A cell counts as relaxed if no force is over 0.15 eV/Å. A learned potential proposes how the ions follow a strain or a field, and directions in which it slides are pinned. That can leave one cell's modulus a fifth too high. The moduli are Voigt's averages, an upper bound. Neighbours are counted within 1.32 times the cation's usual distance to its three nearest anions, and their means are over the cations. The mean bond length averages each kind of bond's median. The formation energy is from the elements' crystals and molecules, whose runs had their own cutoff and k-meshes, with no correction. The electrons' responses are plain r²SCAN's. The spectrum is of independent electrons on a finer mesh, with the empty bands raised by HSE06's shift. Tauc's line is fitted where α is 30,000 to 200,000 per cm, and no gap is given where it ends well below the cells' lowest transitions. The index is at 633 nm, from ε∞ in a finite field, with that spectrum's dispersion.", "check_against_measurements": {"summary": "Against measurements on dense films and bulk glasses of oxides and oxynitrides, this method's mean error, and its root-mean-square error in a change, were: density 1% low and 5% (45 cases); Young's modulus 18% low and 21% (29 cases); index 1% high and 3% (34 cases); dielectric constant κ 3% low and 37% (76 cases); Tauc gap 13% low and 23% (31 cases, and 1 with no value). Over amorphous materials of all sorts, they were 1% high and 2% for 50 bond lengths, and 1% high and 13% for 53 coordination numbers. No formation energy or thermal conductivity was compared.", "properties": {"density": {"bar": "met", "least_change_taken_as_resolved": "12%"}, "Young's modulus": {"bar": "missed, with an error in a change of 21% (23% among films), against a bar of 11% and 64% for predicting no change", "least_change_taken_as_resolved": "26%"}, "refractive index": {"bar": "missed, with an error in a change of 4.1% among films, against a bar of 3.5% and 19% for predicting no change", "least_change_taken_as_resolved": "7%"}, "dielectric constant κ": {"bar": "missed, with an error in a change of 37% (45% among films), against a bar of 15% and 90% for predicting no change", "least_change_taken_as_resolved": "45%"}, "Tauc gap": {"bar": "missed, with an error in a change of 23%, against a bar of 9% and 39% for predicting no change", "least_change_taken_as_resolved": "26%"}, "mean bond length": {"bar": "missed, with an error in a change of 2.7% among films, against a bar of 2% and 22% for predicting no change", "least_change_taken_as_resolved": "4%"}, "mean coordination number": {"bar": "missed, with an error in a change of 13% (15% among films), against a bar of 10% and 69% for predicting no change", "least_change_taken_as_resolved": "17%"}}}, "density_g_per_cm3": {"mean": 2.763, "standard_error": 0.043, "cells": 6}, "youngs_modulus_gpa": {"mean": 101.252, "standard_error": 4.129, "cells": 6}, "refractive_index": {"mean": 1.571, "standard_error": 0.011, "cells": 4}, "static_dielectric_constant": {"mean": 5.707, "standard_error": 0.233, "cells": 4}, "tauc_gap_ev": {"mean": 6.379, "standard_error": 0.039, "cells": 4}, "mean_coordination": {"mean": 4.257, "standard_error": 0.033, "cells": 6}, "mean_bond_length_angstrom": {"mean": 1.714, "standard_error": 0.004, "cells": 6}, "formation_energy_ev_per_atom": {"mean": -2.949, "standard_error": 0.006, "cells": 6}, "reuss_lower_bound_on_youngs_modulus_gpa": 93.792, "neighbours": {"Al": {"O": {"number": 4.377, "median_distance_angstrom": 1.788}}, "O": {"Al": {"number": 1.638, "median_distance_angstrom": 1.788}, "P": {"number": 0.554, "median_distance_angstrom": 1.525}, "Si": {"number": 0.187, "median_distance_angstrom": 1.627}}, "P": {"O": {"number": 4.0, "median_distance_angstrom": 1.525}}, "Si": {"O": {"number": 4.056, "median_distance_angstrom": 1.627}}}, "spectrum": {"note": "Near and below the gap it includes the defect states that so fast a quench leaves.", "photon_energy_ev": [5.4, 5.9, 6.4, 6.9, 7.4, 7.9, 8.4, 8.9, 9.4], "epsilon_2": [0.002, 0.018, 0.039, 0.085, 0.154, 0.294, 0.459, 0.694, 0.89]}, "notes_on_the_results": {"remarks": ["HSE06's highest filled and lowest empty levels at Γ, which may be a defect's, lie 5.88, 5.17, 5.96, 5.18 eV apart in the cells. It puts the six levels on each side of the gap 1.14 eV further apart, on average, than r²SCAN does.", "Tauc's line is fitted to the cells' mean r²SCAN spectrum of independent electrons, raised by that much, where α is 30,000 to 200,000 cm⁻¹. α first reaches 10,000 cm⁻¹ at 6.70 eV and 100,000 cm⁻¹ at 8.35 eV.", "The cells' own indices are 1.598, 1.554, 1.553, 1.578, and those cells' mean density is 2.730 g/cm³."]}, "run_times": ["melt and quench on the learned potential PET-MAD-S 1.6 (with VASP's single points, to correct its pressure), 6 runs (98 to 103 atoms): 5,838 to 14,117 s each on 4 vCPUs (AMD EPYC).", "r²SCAN+rVV10 relaxation in VASP, 6 runs (98 to 103 atoms): 245 to 427 s each on 16 vCPUs (AMD EPYC, Intel Xeon).", "r²SCAN response to a field in VASP, 4 runs (98 to 103 atoms): 1,144 to 2,080 s each on 16 vCPUs (AMD EPYC).", "r²SCAN+rVV10 force constants in VASP, 4 runs (98 to 103 atoms): 363 to 634 s each on 16 vCPUs (AMD EPYC, Intel Xeon).", "r²SCAN+rVV10 elastic constants in VASP, 6 runs (98 to 103 atoms): 740 to 1,121 s each on 16 vCPUs (AMD EPYC).", "HSE06 levels in VASP, 4 runs (98 to 103 atoms): 85 to 112 s each on 16 vCPUs (AMD EPYC, Intel Xeon).", "r²SCAN optical spectrum in VASP, 4 runs (98 to 103 atoms): 287 to 787 s each on 16 vCPUs (AMD EPYC, Intel Xeon).", "r²SCAN response to a field in VASP (again, by damped steps, as the Born charges had missed their sum rule) (98 atoms): 1,720 s on 16 vCPUs (AMD EPYC)."]}